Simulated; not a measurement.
{"formula": "BaLaCu2O5", "space_group": "P4/mmm", "property": "magnetocrystalline anisotropy and orbital moments", "method": {"name": "r²SCAN with spin–orbit coupling, by second variation with a local stand-in for r²SCAN's exchange–correlation kernel in the spins' response", "program": "dft", "known_error": "On 20 ferromagnetic metals in our tests, given their measured structures and orders, it had the measured easy direction for 15 and the anisotropy constant within a factor of two for 10, but another order can reverse its sign."}, "notes": ["These values belong to the calculated collinear order, which may well not be the real one, and another order would have others.", "The finest k-mesh has 1,944 points, with 135 empty bands and a smearing of 0.1 eV.", "An element's sites are numbered as they come in the structure.", "The remaining notes are on the crystal's structure and ground state.", "Without a U, r²SCAN can turn an insulating oxide or halide with moments into a metal.", "r²SCAN can give a metal moments that are too large, or that the real one lacks, and can choose the wrong order."], "values": {"anisotropy_constant_MJ_per_m3": null}, "structure": {"cell": {"a": 3.928, "c": 7.685}, "sites": [["Ba", "1a", 0, 0, 0], ["La", "1b", 0, 0, 0.5], ["Cu", "2h", 0.5, 0.5, 0.2573], ["O", "1c", 0.5, 0.5, 0], ["O", "4i", 0, 0.5, 0.2966]], "relaxed_in": "r²SCAN", "starting_structure": "a calculated one from the Alexandria database"}, "ground_state": {"method": "r²SCAN", "program": "dft", "energy_above_hull_meV_per_atom": 20, "magnetic_order": "antiferromagnetic"}, "notes_on_the_results": {"notes": ["None of the figures below is given as a value, since it is an oxide or a halide that comes out as a metal, which is often false and then spoils the anisotropy.", "Spin–orbit coupling is added to the collinear state by second variation. In r²SCAN the spin moments within atomic spheres are Cu ±0.62, O1 ±0.28 μB.", "The spins come out lying in the plane at right angles to c. Along c they cost 0.313 meV per magnetic atom more, so K = −0.85 MJ/m³, to within about 0.02 from the k-points and their smearing.", "Orbital moments within atomic spheres, in second variation, with the spins along c and then along a, and positive where parallel to the atom's spin: Cu 0.064 and 0.043; O1 0.000 and −0.008 μB.", "In the calculated order, spins are opposed in all of the Cu–Cu pairs at 3.73 Å and in all at 3.93 Å. The real crystal's pattern can be another."]}, "run_times": {"this_property": ["r²SCAN single point with force-theorem magnetic anisotropy, 2 runs (18 atoms, 243 k-points, spin-polarised): 51 s and 2.3 min (1,944-point k-mesh for the non-self-consistent bands) on 16 vCPUs (AMD EPYC).", "pymatgen, Ewald sums of magnetic dipoles: 2 s on 4 vCPUs (AMD EPYC).", "Together these used 50 vCPU-minutes."]}}